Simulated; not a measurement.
{"step": "CCHCHC* → CHCHC* + C*", "face": "Ru(10-11)", "about": "Part of a network of reactions for the thermal atomic layer deposition of Ru on itself. The slab was cut from the crystal at rev-vdW-DF2's lattice (a = 2.711, c = 4.276 Å), and is 6.5 Å thick, with its lowest 50% of atoms held. In rev-vdW-DF2 its surface energy is 10% above that of the lowest face that was tried, (0001). In rev-vdW-DF2's tests of this slab with Cl, CO and an adatom, a finer k-mesh than the energies' moved an energy of adsorption by up to 0.02 eV (1.0%), a wider cell (where the site was the same) by 0.008 eV (0.4%), and more held layers by 0.09 eV (4.8%), where the percentages are of those energies' mean size.", "method": "Plane-wave PAW DFT in our DFT code. rev-vdW-DF2 made the structures and vibrations, from starts that learned potentials proposed, and r²SCAN+rVV10, optB88-vdW and RPBE are single points on those structures. optB88-vdW is close kin to rev-vdW-DF2, so their agreement shows little, and RPBE has no dispersion, so it binds large fragments too weakly. A star marks what is adsorbed. Each fragment is alone in its cell on a clean face, where a film that grows is crowded and rough. Energies are electronic, with no zero-point energy unless they say so. The slab is Ru56, with its lowest 28 atoms held, in a cell of 0.93 nm² by 22.5 Å, with a dipole correction. Its k-mesh is 2×2 shifted for structures and 3×3 for energies, which are extrapolated from a Gaussian smearing of 0.2 eV. Each energy had a search for lower electronic states. rev-vdW-DF2's also tested for a magnet, and the other methods have spin only where it found one. Wavenumbers are with the slab held still, so by the reduced mass the stretch of a bond to one of its atoms is too low, by up to about half where that atom is much the lighter. Reactants and products are each at their lowest found, and apart, from runs that aren't among those timed here. Atoms count as bonded within 1.22 times the sum of their covalent radii plus 0.1 Å, and hollows of different stacking aren't told apart.", "search": "The learned potential PET-MAD began 18 scans and 40 guesses with the bonds half made, and refined the lowest, which it also tried at 24 other places. Another learned potential climbed from 32 copies of the lowest tops. DFT tried 2 of the lowest paths, and a lower one may exist. Moves between sites and conformers are taken to be faster than the step. One calculator jumped between all these structures, which is the likely cause of any warning on its trajectory's energy.", "known_errors": ["Against 15 barriers of small molecules on Ru, Rh, Ir and NiAl, derived from measurements (three are those of functionals that match molecular beams, one of them RPBE), the mean absolute error was 0.41 eV (46% of the mean size) in rev-vdW-DF2, 0.50 (55%) in r²SCAN+rVV10, 0.35 (39%) in optB88-vdW and 0.16 (18%) in RPBE. On average rev-vdW-DF2 put the 7 from the gas 0.56 eV (77%) too low, the 5 splittings on the surface 0.29 eV (31%) too low and the 3 recombinations 0.28 eV (22%) too high. In rev-vdW-DF2, 29 differences between them of over 0.2 eV (0.87 on average) were 58% off, and 86% had the right sign. So rev-vdW-DF2 missed our pass mark (0.2 eV and 25%, with differences under 50% off and 85% right in sign). RPBE met it. Trends between faces are barely tested. No measured case had a halogen, a precursor or a large ligand, or was on Mo or a silicide.", "A random 162 steps were searched again on PET-MAD alone, about three times as hard and from another seed. In rev-vdW-DF2 its top was over 0.1 eV lower (about 14% of a typical barrier) in 24, and that much higher in 11. Only 10 of the lower ones were converged saddles that lead to the products, and those were at most 0.5 eV lower.", "As a test of the program alone, VASP made r²SCAN+rVV10 single points on the same structures for 1099 steps of smaller fragments without spin. Its barriers differed from our DFT code's by a mean 0.004 eV (0.6% of their mean size), and by at most 0.03."], "outcome": "The top is a saddle that was converged on DFT's forces, with a negative curvature along its mode. DFT relaxations from its two sides gave the structures before and after it. Those could stop at 0.05 eV/Å, so either may be a shelf and no true minimum.", "top_above_the_reactants_eV": {"rev-vdW-DF2": 1.4, "r²SCAN+rVV10": 1.45, "optB88-vdW": 1.41, "RPBE": 1.38, "range": "0.07 eV, 5% of their mean size (0.05 eV without RPBE)"}, "reaction_energy_eV": {"rev-vdW-DF2": -0.18, "r²SCAN+rVV10": -0.33, "optB88-vdW": -0.07, "RPBE": -0.12, "range": "0.26 eV, 149% of their mean size (0.26 eV without RPBE)", "signs": "agree"}, "rates": {"about": "By transition-state theory, at kT/h over the highest in free energy of the top and the two sides, with no tunnelling, diffusion or count of equivalent paths. Where two fragments meet, a constant is per site, and is to be multiplied by both coverages. The adsorbate's atoms vibrate harmonically on a rigid slab, with imaginary modes and those under 50 cm⁻¹ raised to that, which understates the entropy of what is loosely bound.", "°C": [200, 300, 400], "forward": {"rev-vdW-DF2_zero_point_change_to_the_top_eV": -0.07, "rev-vdW-DF2_prefactor_over_the_top_at_300_°C_per_s": "8.0e+12", "log10_rate_constant_per_s": {"rev-vdW-DF2": [-1.3, 1.2, 3.0], "r²SCAN+rVV10": [-1.9, 0.8, 2.6], "optB88-vdW": [-1.3, 1.2, 3.0], "RPBE": [-1.1, 1.4, 3.2], "range": [0.8, 0.6, 0.6], "range_without_RPBE": [0.6, 0.4, 0.4]}}, "backward": {"rev-vdW-DF2_zero_point_change_to_the_top_eV": 0.0, "rev-vdW-DF2_prefactor_over_the_top_at_300_°C_per_s": "4.0e+12", "log10_rate_constant_per_s": {"rev-vdW-DF2": [-4.4, -1.4, 0.7], "r²SCAN+rVV10": [-6.5, -3.1, -0.8], "optB88-vdW": [-3.1, -0.4, 1.6], "RPBE": [-3.4, -0.6, 1.4], "range": [3.4, 2.7, 2.4], "range_without_RPBE": [3.4, 2.7, 2.4]}}}, "in_rev-vdW-DF2": {"apart": {"CCHCHC*": "C to 4 Ru (×2); C to 1 Ru (×2)", "C*": "C to 5 Ru", "CHCHC*": "C to 4 Ru; C to 2 Ru; C to 3 Ru"}, "along_the_path": {"before": {"eV_against_the_top_on_the_structures_mesh": -1.24, "parting_C1–C2_Å": 1.45, "bonded": "C to 4 Ru; C to 1 Ru (×2); C to 3 Ru"}, "top": {"eV_against_the_top_on_the_structures_mesh": 0.0, "parting_C1–C2_Å": 2.07, "bonded": "C to 4 Ru; C to 1 Ru (×2); C to 3 Ru"}, "after": {"eV_against_the_top_on_the_structures_mesh": -1.13, "parting_C1–C2_Å": 3.04, "bonded": "C to 5 Ru; C to 3 Ru (×2); C to 1 Ru"}}, "at_the_top": {"bonds_to_the_slab_Å": {"C1–Ru(s)": [2.05, 2.05, 2.1, 2.15], "C2–Ru(s)": [2.08], "C4–Ru(s)": [2.29], "C6–Ru(s)": [1.99, 2.0, 2.1]}, "own_bonds_Å": {"C2–H3": 1.1, "C2–C4": 1.43, "C4–H5": 1.1, "C4–C6": 1.43}, "bader_charge_e": -1.25, "bader_charges_e": {"C1": -0.65, "C2": -0.18, "H3": 0.07, "C4": -0.07, "H5": 0.07, "C6": -0.49}, "work_function_eV": {"clean": 5.2, "with_it": 4.85}, "d_band_centre_of_the_bonded_atoms_when_clean_eV": -1.38, "largest_move_of_a_slab_atom_Å": 0.15, "wavenumbers_cm-1": "503i 235 258 356 382 414 480 487 530 645 728 851 1016 1135 1172 1301 3014 3031", "structure_Å": "C1 0.00 0.00 0.72; C2 1.61 0.78 1.75; H3 1.42 1.57 2.49; C4 2.46 -0.31 2.11; H5 3.01 -0.28 3.05; C6 2.50 -1.44 1.24; Ru(s) 1.26 1.31 -0.23; Ru(s) 1.25 -1.41 -0.31; Ru(s) -1.40 -1.41 0.04; Ru(s) -1.41 1.32 0.04; Ru(s) 3.54 0.00 0.11; Ru(s) 3.45 -2.79 0.11"}}, "run_times": ["a search for a fragment's poses with the learned potential PET-MAD (62 atoms): 320 s on 16 vCPUs (AMD EPYC).", "a search for a step's saddles with the learned potential PET-MAD (62 atoms): 231 s on 16 vCPUs (Intel Xeon).", "rev-vdW-DF2 search for a saddle and its ends in our DFT code, with the learned potential PET-MAD choosing the steps (62 atoms): 421 s on 16 vCPUs (AMD EPYC).", "rev-vdW-DF2 relaxation of a slab in our DFT code (56 atoms): 27 s on 16 vCPUs (AMD EPYC).", "rev-vdW-DF2 single point on a slab in our DFT code, with a search for lower electronic states, 3 runs (56 to 62 atoms): 19 to 218 s each on 16 vCPUs (AMD EPYC).", "r²SCAN+rVV10 single point on a slab in our DFT code, with a search for lower electronic states, 2 runs (56 to 62 atoms): 134 to 216 s each on 16 vCPUs (AMD EPYC, Intel Xeon).", "optB88-vdW single point on a slab in our DFT code, with a search for lower electronic states, 2 runs (56 to 62 atoms): 45 to 73 s each on 16 vCPUs (AMD EPYC).", "RPBE single point on a slab in our DFT code, with a search for lower electronic states, 2 runs (56 to 62 atoms): 40 to 65 s each on 16 vCPUs (AMD EPYC, Intel Xeon).", "searches for saddles and their ends with a learned potential, and not DFT (62 atoms): 17 s on one shared H100.", "rev-vdW-DF2 force constants of an adsorbate by finite differences in our DFT code (62 atoms): 486 s on 16 vCPUs (Intel Xeon)."]}